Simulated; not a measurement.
{"molecule": "Mo(NtBu)2(NMe2)", "what": "The cross section and rate for the ionisation of bis(tert-butylimido)(dimethylamido)molybdenum by electrons, with its polarisability, in the gas", "formula": "C10H24MoN3", "ligands": {"NtBu": "tert-butylimido", "NMe2": "dimethylamido"}, "about": "Each species is calculated as one molecule in vacuum, in its lowest form found. Molecules are chosen to fill series, and some have never been made.", "series": ["The ions of Mo(NtBu)2X, in the gas", "The ions of Mo(NtBu)ₙ(NMe2), in the gas", "The ions of Mo(NtBu)2(NMe2)ₙ, in the gas"], "method": {"structure": "The lowest form found of the neutral, a doublet, from starts that the learned potential OrbMol-v2 proposed. It was relaxed in ωB97X-D3(BJ), in PySCF.", "cross_section": "The binary-encounter-Bethe (BEB) model of Kim and Rudd (Phys. Rev. A 50, 3954), a formula with no fitted constant, on the binding and kinetic energies of Hartree–Fock orbitals from PySCF 2.15.1. Those are in def2-TZVP. The level with the largest share (51%) of the orbital that ωB97X-D3(BJ)'s ion lacks is moved to ωB97M-V's vertical ionisation energy, as is any that lies above that, and the others keep Hartree–Fock's energies, which are often too deep. The rates depend strongly on those levels, so they're rougher than the peak. It's the total over all the ions that a collision gives, but leaves out excitation followed by autoionisation. Orbitals of like energies are listed together. Atoms beyond Ne have that basis uncontracted, and SBKJC core potentials, after Huo and Kim (Chem. Phys. Lett. 319, 576). Ionisation from those cores is left out.", "on_G₀W₀'s_levels": "The same sum, on ωB97X-D3(BJ)'s orbitals in that basis, with their binding energies from PySCF's G₀W₀ (density-fitted, by analytic continuation), and with no level moved. Each estimates a band of the photoelectron spectrum, without spin–orbit coupling, though beyond about 20 eV a real band often breaks up into satellites. Levels that DFT puts deeper than 40 eV only keep DFT's energies, and are marked so. A level's make-up is Löwdin's, in the free atoms' orbitals. Each spin has levels of its own, which only roughly stand for the ion's multiplets.", "dipole_and_polarisability": "ωB97M-V without its VV10 term, in PySCF, with all electrons in x2c-TZVPPall and diffuse functions. The polarisability is the electronic part alone, from the dipole in small static fields."}, "checks_against_measurements": ["On 1 measured peak cross section of a transition metal's compound, BEB on Hartree–Fock's levels is off by 0.30 Å² (2.0%), but that is too few to judge. BEB on G₀W₀'s levels is off by 9.7%.", "The rates, and the cross sections away from the peak, aren't checked.", "On 23 measured first photoelectron bands of transition metals' compounds (mostly closed shells), G₀W₀ is off by a mean of 0.25 eV (2.6%) and at most 0.7 eV, which passes the limit of 5% that was set beforehand. Their deeper levels aren't checked.", "On 16 measured polarisabilities (of hydrides, halides, three metallocenes and OsO4), ωB97M-V is off by a mean of 0.31 Å³ (3.6%), which passes the limit of 6% that was set beforehand, as do its trends. It had no case like this one, so this counts as unchecked."], "vertical_ionisation_energy_eV": {"ωB97M-V": 6.9, "PBE0-D3(BJ)": 6.76, "r²SCAN-D4": 6.67, "B2GP-PLYP-D3(BJ)": 6.47}, "Hartree–Fock_orbitals_[binding_eV,kinetic_eV,electrons]": [[7.5, 36.6, 1], [9.1, 42.0, 2], [9.7, 41.2, 1], [9.9, 42.4, 1, "moved to the ionisation energy"], [10.6, 45.5, 2], [11.1, 43.4, 3], [11.5, 42.7, 1], [12.8, 34.7, 4], [12.9, 36.6, 2], [13.4, 34.6, 3], [13.6, 39.2, 3], [13.9, 29.9, 5], [13.9, 33.2, 1], [14.0, 36.7, 2], [14.7, 27.1, 7], [14.9, 27.5, 3], [16.1, 33.0, 2], [16.3, 27.4, 5], [16.6, 27.2, 5], [17.0, 31.9, 5], [17.2, 30.2, 1], [19.7, 42.9, 2], [20.0, 41.4, 2], [22.4, 40.3, 2], [25.3, 35.0, 9], [25.7, 42.5, 2], [26.0, 47.2, 1], [27.1, 47.1, 2], [30.9, 40.5, 2], [31.9, 46.6, 4], [48.5, 51.6, 1], [50.4, 49.3, 2], [53.2, 49.6, 3], [81.4, 33.1, 1], [84.1, 32.8, 1], [305.6, 435.9, 20], [422.8, 601.9, 6]], "BEB_cross_section_Å²": {"8 eV": 0.197, "10 eV": 0.839, "12 eV": 1.95, "15 eV": 4.83, "20 eV": 12.7, "30 eV": 24.6, "50 eV": 34.7, "70 eV": 37.1, "100 eV": 36.3, "200 eV": 29.0, "500 eV": 17.1, "1000 eV": 10.4}, "its_peak": {"eV": 76, "Å²": 37.2}, "BEB_rate_coefficient_for_Maxwellian_electrons_m³_per_s": {"kT = 2 eV": {"value": 1.2e-15, "with_the_methods'_highest_and_lowest_ionisation_energies": [1.2e-15, 1.4e-15]}, "kT = 3 eV": {"value": 8e-15, "with_the_methods'_highest_and_lowest_ionisation_energies": [8e-15, 8.5e-15]}, "kT = 5 eV": {"value": 4.8e-14, "with_the_methods'_highest_and_lowest_ionisation_energies": [4.8e-14, 4.9e-14]}, "kT = 10 eV": {"value": 2.5e-13, "with_the_methods'_highest_and_lowest_ionisation_energies": [2.5e-13, 2.5e-13]}}, "on_G₀W₀'s_levels": {"G₀W₀_levels_[binding_eV,kinetic_eV,electrons,make-up]": [[7.1, 39.8, 1, "39% Mo 4d, 31% N 2p"], [8.3, 42.5, 2, "70% N 2p"], [8.6, 45.3, 4, "64% N 2p"], [9.6, 43.4, 2, "42% N 2p, 32% Mo 4d"], [9.8, 43.9, 1, "38% N 2p, 34% Mo 4d"], [9.9, 43.7, 1, "37% Mo 4d, 34% N 2p"], [11.8, 35.7, 4, "63% C 2p, 25% H 1s"], [12.0, 34.4, 4, "59% C 2p, 26% H 1s"], [12.2, 40.6, 4, "38% C 2p, 25% N 2p"], [12.6, 37.8, 2, "40% C 2p, 24% H 1s"], [12.9, 29.2, 4, "57% C 2p, 42% H 1s"], [13.1, 33.8, 2, "53% C 2p, 33% H 1s"], [13.7, 27.8, 10, "58% C 2p, 35% H 1s"], [15.0, 29.4, 10, "62% C 2p, 23% H 1s"], [15.3, 33.1, 4, "47% C 2p"], [15.4, 27.5, 2, "50% C 2p, 24% H 1s"], [15.8, 30.4, 2, "47% C 2p, 22% N 2p"], [17.4, 42.8, 4, "28% C 2p, 22% H 1s"], [20.0, 41.5, 2, "31% H 1s, 23% C 2s"], [22.1, 35.6, 8, "47% C 2s, 32% H 1s"], [22.5, 44.4, 3, "33% C 2s, 21% H 1s"], [22.5, 48.0, 2, "33% N 2s, 24% C 2s"], [22.7, 40.8, 1, "42% C 2s, 28% H 1s"], [26.3, 42.8, 4, "48% C 2s, 22% N 2s"], [27.2, 48.1, 2, "43% N 2s, 26% C 2s"], [45.3, 50.3, 2, "97% Mo 4p", "DFT's"], [46.1, 49.6, 4, "95% Mo 4p", "DFT's"], [72.9, 33.1, 2, "94% Mo 4s", "DFT's"], [279.6, 435.5, 20, "99% C 1s", "DFT's"], [391.7, 601.4, 6, "100% N 1s", "DFT's"]], "BEB_cross_section_Å²": {"8 eV": 0.117, "10 eV": 1.15, "12 eV": 2.83, "15 eV": 7.39, "20 eV": 17.1, "30 eV": 30.7, "50 eV": 41.3, "70 eV": 43.4, "100 eV": 42.0, "200 eV": 33.1, "500 eV": 19.3, "1000 eV": 11.7}, "its_peak": {"eV": 72, "Å²": 43.4}, "BEB_rate_coefficient_for_Maxwellian_electrons_m³_per_s": {"kT = 2 eV": 1.7e-15, "kT = 3 eV": 1.1e-14, "kT = 5 eV": 6.5e-14, "kT = 10 eV": 3.2e-13}, "agreement": "Its first level, at 7.09 eV, is 3% above ωB97M-V's vertical ionisation energy. Its peak is 17% above that on Hartree–Fock's levels, and its rate at kT = 3 eV is 40% above theirs."}, "in_ωB97M-V": {"dipole_moment_D": 0.95, "mean_polarisability_Å³": 30.6}, "atoms_in_ωB97X-D3(BJ)_Å": "Mo 0.000 0.000 0.000; C -3.901 -1.058 -0.713; C -2.909 0.022 -1.169; C -2.667 -0.082 -2.681; C -3.438 1.417 -0.808; N -1.662 -0.180 -0.465; H -3.506 -2.060 -0.942; H -4.065 -0.993 0.374; H -4.871 -0.940 -1.222; H -2.243 -1.067 -2.932; H -1.953 0.690 -3.005; H -3.607 0.050 -3.241; H -3.591 1.499 0.279; H -4.398 1.613 -1.313; H -2.716 2.190 -1.113; C 1.450 1.042 -3.439; C 1.408 1.832 -2.124; C 0.391 2.978 -2.221; C 2.801 2.384 -1.789; N 1.000 0.940 -1.061; H 0.454 0.632 -3.669; H 1.768 1.688 -4.273; H 2.156 0.202 -3.358; H -0.608 2.582 -2.458; H 0.328 3.515 -1.262; H 0.682 3.693 -3.007; H 2.774 2.937 -0.837; H 3.155 3.066 -2.579; H 3.524 1.561 -1.688; C -0.591 -0.195 2.947; N 0.386 0.106 1.910; C 1.593 0.715 2.451; H -1.497 -0.632 2.505; H -0.877 0.720 3.500; H -0.176 -0.914 3.677; H 1.358 1.649 2.994; H 2.299 0.951 1.643; H 2.092 0.029 3.161", "run_times": ["ωB97X-D3(BJ) relaxations of a neutral species, with its vibrations, and its single points in four functionals and with spin–orbit coupling, and its ions at that structure, its Hartree–Fock orbitals and its dipole in small fields, in PySCF (38 atoms): 9,790 s on 16 vCPUs (AMD EPYC).", "ωB97X-D3(BJ) single points of a neutral and its cation, with the neutral's Hartree–Fock orbitals and G0W0 levels, in PySCF (38 atoms): 1,677 s on 32 vCPUs (Intel Xeon)."]}